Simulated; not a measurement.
{"formula": "RhPd2Bi4", "space_group": "C2/m", "property": "relaxed structure and formation energy", "method": {"name": "r²SCAN", "program": "dft", "known_error": "On compounds other than oxides and halides in our tests, it missed measured formation enthalpies by 0.06 eV per atom and volumes by 1.6% on average. Its competing phases and elements may have used any of our builds. Put on one zero, their energies agreed within 0.13 meV per atom in nine of ten, but about one magnetic run in fifty ended in another state."}, "notes": ["A learned potential took the relaxation's first steps, and DFT finished it. No distortion of lower symmetry was looked for, except any that an order of spins or orbitals brings, so the crystal may be unstable against one.", "The values with spin–orbit coupling rest on a further run, with no atom moved. All the others leave it out. In our tests on four compounds of Pb, formation energies lay 0.12 eV per atom below measured enthalpies on average without the coupling, and 0.03 below with it.", "The hull is built from a list of measured and predicted phases of these elements, in the same method. Most of those were relaxed by a learned potential and then loosely by DFT, which in a few left the potential's cell as it was.", "In our tests the cohesive energies of 22 transition metals missed by 0.4 eV per atom on average, and a compound carries its elements' errors in proportion.", "Without spin–orbit coupling, which lowers free atoms of Tl, Pb, Bi and Po, the cohesive energy is too high.", "The states at the Fermi level are averaged over about 0.1 eV.", "A label such as Bi1 counts that element's sites, in the structure's order.", "The formation energy is relative to fcc Rh, fcc Pd (ferromagnetic in r²SCAN, unlike the real metal; the moments lower that metal by about 10 meV per Pd atom) and rhombohedral Bi.", "Our list of phases has no other structure of this formula, so none was compared."], "structure": {"cell": {"a": 13.301, "b": 4.155, "c": 7.041, "beta": 120.41}, "sites": [["Rh", "2a", 0, 0, 0], ["Pd", "4i", 0.2556, 0, 0.2726], ["Bi", "4i", 0.113, 0, 0.4559], ["Bi", "4i", 0.3748, 0, 0.0365]], "relaxed_in": "r²SCAN", "before_relaxation": {"source": "a calculated one from the Alexandria database", "space_group": "C2/m", "cell": {"a": 13.424, "b": 4.184, "c": 7.083, "beta": 120.45}, "sites": [["Rh", "2a", 0, 0, 0], ["Pd", "4i", 0.2546, 0, 0.2736], ["Bi", "4i", 0.1116, 0, 0.4566], ["Bi", "4i", 0.3745, 0, 0.0374]]}}, "values": {"formation_energy_eV_per_atom": -0.23, "energy_above_hull_meV_per_atom": 35, "cohesive_energy_eV_per_atom": 3.48, "band_gap_eV": 0.0, "states_at_fermi_level_per_eV_per_atom": 0.45, "unenhanced_sommerfeld_coefficient_mJ_per_K2_per_mol_of_atoms": 1.05, "density_g_per_cm3": 11.4, "volume_Å3_per_atom": 23.97, "magnetic_order": "none", "formation_energy_with_spin_orbit_eV_per_atom": -0.173, "band_gap_with_spin_orbit_eV": 0.0, "states_at_fermi_level_with_spin_orbit_per_eV_per_atom": 0.47, "dimensions_of_bonding": 3, "is_polar": false, "nearest_neighbours_Å": {"Rh–Bi": 2.75, "Pd–Bi": 2.76}, "neighbours": {"Rh": "6 Bi (4 at 2.75 and 2 at 2.77 Å) and 2 Pd at 2.94 Å", "Pd": "6 Bi at 2.76 to 2.87 Å and 1 Rh at 2.94 Å", "Bi1": "3 Pd (2 at 2.76 and 1 at 2.78 Å), 1 Rh at 2.77 Å and 1 Bi at 3.36 Å", "Bi2": "2 Rh at 2.75 Å and 3 Pd (1 at 2.82 and 2 at 2.87 Å)"}, "shortest_distances_of_other_pairs_Å": {"Pd–Pd": 3.88}, "lowest_mixture_of_other_formulas": [{"formula": "PdBi", "space_group": "P6_3/mmc", "share_of_atoms": 0.571, "formation_energy_eV_per_atom": -0.298, "structure_is_from": "the Materials Project"}, {"formula": "RhBi2", "space_group": "P2_1/c", "share_of_atoms": 0.429, "formation_energy_eV_per_atom": -0.22, "structure_is_from": "the Materials Project"}], "energy_above_that_mixture_meV_per_atom": 35}, "notes_on_the_results": {"notes": ["No lower state came from starting with parallel or opposed spins."]}, "run_times": {"relaxation_and_ground_state": ["The learned potential PET-MAD, first guess at the structure, which DFT may not use (7 atoms): 11 s on 4 vCPUs (AMD EPYC).", "r²SCAN single point, 9 runs (7 atoms): from 9 s (60 k-points, spin-polarised) to 18 s (200 k-points, spin-polarised, light settings) on 4 vCPUs (AMD EPYC), summing to 2.0 min.", "r²SCAN single point, 5 runs: from 11 s (7 atoms, 560 k-points) to 27 s (14 atoms, 144 k-points, spin-polarised, light settings) on 16 vCPUs (AMD EPYC), summing to 88 s.", "r²SCAN relaxation, 2 runs (7 atoms): 15 s (240 k-points, 6 steps) and 17 s (560 k-points, 4 steps) on 16 vCPUs (AMD EPYC).", "r²SCAN single point with band energies (7 atoms, 288 k-points, bands at 372 k-points): 21 s on 16 vCPUs (AMD EPYC).", "r²SCAN single point with density of states (7 atoms, 135 k-points, 1,080-point k-mesh for the density of states): 11 s on 16 vCPUs (AMD EPYC).", "r²SCAN+SOC single point with density of states (7 atoms, 135 k-points, 1,080-point k-mesh for the density of states): 29 s on 16 vCPUs (AMD EPYC).", "Together these used 57 vCPU-minutes."]}}